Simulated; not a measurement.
{"formula": "CaYIrGe2", "space_group": "C2/m", "property": "plasma frequency and Fermi velocity", "method": {"name": "r²SCAN", "program": "The DFT code and BoltzTraP2 26.3.1", "known_error": "In our tests on 28 metals, its plasma frequencies missed the measured ones by 13% in the median and were mostly too high, most of all in the magnets Fe and FeSn, at 1.7 and 2.6 times the measured."}, "notes": ["BoltzTraP2 interpolated the bands from 263 irreducible k-points. The sums over the Fermi surface are at 300 K, without spin–orbit coupling. The plasma frequency is Drude's, unscreened. All electrons are taken to have one mean free path λ, which isn't calculated. Correlations that make electrons heavier are left out."], "values": {"plasma_frequency_eV": 3.12, "rms_fermi_velocity_1e5_m_per_s": 4.85, "resistivity_times_mean_free_path_1e-16_ohm_m2": 26.9, "lowest_plasma_frequency_eV": 1.36, "highest_plasma_frequency_eV": 4.61, "resistivity_times_mean_free_path_along_best_axis_1e-16_ohm_m2": 13.3, "resistivity_times_mean_free_path_along_worst_axis_1e-16_ohm_m2": 101}, "structure": {"cell": {"a": 10.611, "b": 4.318, "c": 10.388, "beta": 117.37}, "sites": [["Ca", "4i", 0.1882, 0, 0.1089], ["Y", "4i", 0.0077, 0, 0.329], ["Ir", "4i", 0.2697, 0, 0.6526], ["Ge", "4i", 0.3471, 0, 0.4427], ["Ge", "4i", 0.4904, 0, 0.1225]], "relaxed_in": "r²SCAN", "starting_structure": "a calculated one from the Open Quantum Materials Database"}, "ground_state": {"method": "r²SCAN", "program": "dft", "energy_above_hull_meV_per_atom": 18, "magnetic_order": "none"}, "notes_on_the_results": {"notes": ["The plasma frequency is 4.61 eV along b, 2.47 at 6° from a and 1.36 at 6° from the normal to the ab plane, with a root mean square of 3.12. On their own k-mesh, these sums have 0.33 states per eV and atom at the Fermi level.", "The resistivity times λ is 13.3 × 10⁻¹⁶ Ω m² along b, 37.2 at 5° from a and 101 at 5° from the normal to the ab plane, with a harmonic mean of 26.9."]}, "run_times": {"this_property": ["r²SCAN single point with band energies, 3 runs (10 atoms, 240 k-points): from 16 s (bands at 128 k-points) to 25 s (bands at 320 k-points) on 16 vCPUs (AMD EPYC), summing to 60 s.", "BoltzTraP2, band interpolation and Boltzmann transport, 2 runs (10 atoms, 6 bands): 3 s (128 irreducible k-points) and 4 s (263 irreducible k-points) on 4 vCPUs (AMD EPYC).", "Together these used 16 vCPU-minutes."]}}